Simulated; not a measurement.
{"formula": "Rb2AgAs3Se6", "space_group": "P2_1/c", "property": "point defect", "of": {"defect": "Ni on As's site", "site": ["As", "4e", 0.2811, 0.0905, 0.6541]}, "method": {"name": "r²SCAN+rVV10 supercell at one k-point, searched from several starting structures in PBEsol, corrected for its size, and set against HSE06's band edges", "program": "VASP 6.6.1, with our DFT code for the band edges and the permittivity, and pydefect 0.10.1 for the correction", "known_error": "Twenty-nine levels of Ti to Cu, nearly all in tetrahedral semiconductors, were 0.2 eV from measured ones on average, but both in gaps of over 3.5 eV were 0.8 too high; formation energies were 0.5 eV off for Schottky and Frenkel pairs, nearly all in halides, and a like calculation of neutral oxygen vacancies was 0.8 eV off."}, "notes": ["Charges from +1 to −3 were calculated, in a supercell of 96 atoms whose images lie 14.9 Å apart. There, at one mean-value k-point, away from Γ, VASP relaxed 33 defect structures with PBEsol, and then, with r²SCAN+rVV10, the best at each charge that the defect held. A relaxation stops, often at its first step in the second functional, once it is predicted to gain under 4 meV more in the first or 8 meV in the second, and that gain is counted. One that runs out of steps may have up to 50 meV left. The size correction (after Kumagai and Oba) uses a static permittivity of 8.1 to 10.9 by axis. Of three sites it is on the one that is lowest at a charge of −1, by 0.11 and 0.27 eV in PBEsol. Its other charges were started only there, and on another site its levels may differ.", "Only the nearest neighbours are listed, so longer bonds may be left out.", "The remaining notes are on the crystal's structure and ground state.", "r²SCAN+rVV10 puts Cu's and Ag's filled d levels too high, so such a compound's gap is typically 0.6 to 1.1 eV too narrow, and can close."], "caution": "Some of these results are doubtful; see the notes after them.", "structure": {"cell": {"a": 12.712, "b": 7.702, "c": 18.233, "beta": 128.44}, "sites": [["Rb", "4e", 0.0799, 0.1105, 0.2328], ["Rb", "4e", 0.2763, 0.6299, 0.6104], ["Ag", "4e", 0.0285, 0.0057, 0.425], ["As", "4e", 0.2811, 0.0905, 0.6541], ["As", "4e", 0.3399, 0.5442, 0.3684], ["As", "4e", 0.3898, 0.1613, 0.5065], ["Se", "4e", 0.0858, 0.2358, 0.0505], ["Se", "4e", 0.1578, 0.6783, 0.231], ["Se", "4e", 0.2241, 0.1051, 0.9182], ["Se", "4e", 0.2531, 0.5832, 0.9567], ["Se", "4e", 0.3855, 0.2113, 0.8086], ["Se", "4e", 0.4567, 0.2354, 0.6606]], "relaxed_in": "r²SCAN+rVV10", "starting_structure": "a measured one from the Crystallography Open Database"}, "values": {"stable_charges": null, "transition_levels": null, "formation_energy_with_fermi_level_at_valence_band_top_eV": null, "formation_energy_with_fermi_level_in_mid_gap_eV": null}, "ground_state": {"method": "r²SCAN+rVV10", "program": "our DFT code", "energy_above_hull_meV_per_atom": 0, "magnetic_order": "none"}, "notes_on_the_results": {"notes": ["The band edges are HSE06's, by our DFT code, 2.1 eV apart. Aligned by the mean electrostatic potential, HSE06's valence-band top lies 0.30 eV below r²SCAN+rVV10's, and its conduction-band bottom 0.27 eV above r²SCAN+rVV10's, whose gap is 1.57 eV with the supercell's settings. Unless it is said below, a deep level stays put while those edges move, so its depth changes by that edge's shift.", "The defect's levels aren't settled, since at a charge of −2 and −3 a run didn't finish or didn't settle.", "The study goes on without counting those runs of the defect, so none of the numbers below is settled. As the Fermi level rises through the gap, the defect's charge goes from +1 to 0, then −1, then −2. (+1/0) lies 0.24 eV above the valence-band top and 1.90 eV below the conduction-band bottom. (0/−1) lies 0.82 eV above the valence-band top and 1.32 eV below the conduction-band bottom. (−1/−2) lies 1.93 eV above the valence-band top and 0.21 eV below the conduction-band bottom.", "At a charge of −1, with two unpaired electrons and 75% of the atoms' spin on one Ni, it has 3 Se at 2.29 to 2.41 Å, where As had 3 Se at 2.38 to 2.43 Å, and lies 0.6 Å off the site. At a charge of −2, with one unpaired electron and 84% of the atoms' spin on one Ni, it has 3 Se at 2.30 to 2.35 Å, where As had 3 Se at 2.38 to 2.43 Å, and lies 0.8 Å off the site. At a charge of 0, with three unpaired electrons and 56% of the atoms' spin on one Ni, it has 4 Se at 2.28 to 2.49 Å, where As had 3 Se at 2.38 to 2.43 Å, and lies 0.6 Å off the site. At a charge of +1, with two unpaired electrons and 52% of the atoms' spin on one Ni, it has 4 Se at 2.25 to 2.37 Å, where As had 3 Se at 2.38 to 2.43 Å, and lies 0.6 Å off the site, and one Se atom has moved 0.8 Å towards the defect's site.", "Formation energy, not settled: 0.88 eV with the Fermi level in mid-gap (0.88 eV at the valence-band top and −0.40 eV at the conduction-band bottom), under the conditions of growth that favour the defect most, with chemical potentials, counted from the elements at 0 K, of −0.63 eV for Ni and −0.19 eV for As, in equilibrium with solid NiSe₂ from the Materials Project, solid RbAg₃Se₂ from the Materials Project, solid NiAsSe from the Materials Project and solid Rb₃AsSe₄ from the Materials Project. Where the energy is below zero, the defect would form until it had moved the Fermi level.", "At a charge of 0 the defect can capture an electron from the conduction-band bottom, which frees 1.32 eV. Its luminescence isn't settled, since its levels aren't, so these numbers are only for information. The atoms then move, by 11.2 amu^½ Å in mass-weighted distance, and give 0.23 eV to phonons, so the emission peaks at 1.09 eV. Of that relaxation, 0.07 eV is the correction for the cell's size, mostly for the ions' polarisation beyond it. The motion and its forces are only those within the cell. By the forces that set off that motion, the phonons' mean energy is 19 meV, and so the Huang–Rhys factor is 12. That makes the band 0.15 eV wide at half its height in the cold, and 0.26 eV at 300 K. The two states' parabolas cross 1.3 eV up, which is the classical barrier to capture without light. Any error in HSE06's gap passes into these energies.", "At a charge of −2 and −3 at least one starting structure didn't settle, or rearranged the whole cell, and is left out. Where Ni has a partly filled d or f shell, its levels are less sure, since r²SCAN misplaces such a shell. The spin isn't settled, since with one unpaired electron the charge of 0 lies only about 0.02 eV higher than with three. At a charge of −3 a state with two unpaired electrons lay lowest in PBEsol, but had some of its charge in a band. So the one that was kept, with no unpaired electrons, may be an excited state, and that charge more stable than it seems. That near the conduction-band bottom, and at so high a charge, (−1/−2) may not lie in the gap at all, given the error of the correction for the cell's size."]}, "run_times": {"this_property": ["Our DFT code, r²SCAN single point, 2 runs (48 atoms): 16 s (12 k-points) and 36 s (32 k-points) on 16 vCPUs (Intel Xeon).", "Our DFT code, r²SCAN single point with band energies, 4 runs (48 atoms): from 36 s (18 k-points, bands at 4 k-points) to 1.9 min (12 k-points, bands at 43 k-points) on 16 vCPUs, summing to 4.4 min.", "Our DFT code, HSE06 single point with band energies (48 atoms, 4 k-points, bands at 3 k-points): 3.0 h on 32 vCPUs (Intel Xeon).", "Our DFT code, r²SCAN DFPT Γ-point phonons, permittivity and Born charges with their ground state (48 atoms, 12 k-points, further k-points of its own for the field's response): 9.8 min on 16 vCPUs (Intel Xeon).", "pydefect, finite-size charge corrections, 30 runs: 2 to 3 s each on 4 vCPUs, summing to 69 s.", "Its runs, timed or not, include those on the perfect crystal, and any on an element, but not those behind its hull of competing phases."]}}